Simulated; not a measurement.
{"formula": "ZnMn2GeO6", "space_group": "R3", "property": "lattice thermal conductivity", "of": {"temperature_K": 600}, "method": {"name": "the phonons' Boltzmann equation with three-phonon, four-phonon and isotope scattering but none by spins, and wave-like tunnelling between branches, on forces from r²SCAN+U", "program": "The DFT code, phono3py 4.13 and FourPhonon 1.3, with our own scripts for the force constants", "known_error": "In our test of r²SCAN near 300 K on 7 crystals with such strongly damped phonons, it was typically a factor of 1.4 from the measured value, and mostly too low. None of those was a metal or a magnet, or held hydrogen."}, "notes": ["The crystal is taken as perfectly ordered, and any mixing of its elements on one kind of site, as in a solid solution, would usually lower the conductivity, and greatly if their masses differ widely.", "The conductivity is a mean over directions, for the perfect lattice as it is at 0 K, whether or not that survives to this temperature.", "The force constants were fitted to the forces in 142 randomly displaced supercells, with Born charges found by perturbation theory with PBEsol+U, on the crystal as relaxed in that, with a U of 3.9 eV on Mn.", "The forces are those of the ferromagnetic state that was calculated, at 0 K. Heat that the spins carry is left out, and so is their scattering of phonons. That scattering would lower the lattice's part, above all where the spins are disordered. In our test at 300 K, MnF₂, MnO and MnTe, and NiO and Fe₂O₃ with a U, came out at 0.7 to 1.4 times their measured conductivities, but Cr₂O₃ at 3.4 times.", "The strongest bonds set the cubic forces' share, which says little of a loosely held atom.", "The carriers' medians are weighted by the heat that each mode carries, and that of the free path needn't be the product of the other two. These medians follow whichever modes still carry the heat, so more scattering can raise them.", "Branches are counted from the lowest at each wavevector.", "The phonons' mesh has 1,089 wavevectors, and a listed mode's share of the heat is that of all its equivalent wavevectors together. The modes nearest Γ also stand for the longer waves that the mesh misses, so their shares, and those of the lowest frequencies, depend on the mesh. The four-phonon rates are sampled at random, so the lifetime and share of a mode that is scattered mostly that way can be far off.", "Tunnelling between branches is in the conductivity, and is left out of the shares of the heat and of the medians.", "An element's sites are numbered in the order in which the structure lists them.", "The heat capacity and the diffusivity too are the vibrations' alone.", "Wavevectors q are in the reciprocal axes of the conventional cell.", "The remaining notes are on the crystal's structure and ground state.", "In our tests on oxides, the gap in r²SCAN with a U missed measured ones by 0.5 eV on average, and was about as often too wide as too narrow.", "r²SCAN+U can choose the wrong magnetic order, or give one to a crystal that really has none."], "caution": "Some of these results are doubtful; see the notes after them.", "structure": {"cell": {"a": 5.006, "c": 14.034}, "sites": [["Zn", "3a", 0, 0, 0], ["Mn", "3a", 0, 0, 0.2114], ["Mn", "3a", 0, 0, 0.7312], ["Ge", "3a", 0, 0, 0.5273], ["O", "9b", 0.0116, 0.3789, 0.7954], ["O", "9b", 0.043, 0.6917, 0.2806]], "relaxed_in": "r²SCAN+U (U = 1.7 eV on Mn)", "starting_structure": "a calculated one from the Alexandria database"}, "values": {"conductivity_W_per_m_K": 3.3, "conductivity_by_axis_W_per_m_K": {"a": 3.7, "b": 3.7, "c": 2.5}, "isotopically_pure_conductivity_W_per_m_K": 3.3, "conductivity_in_100_nm_grains_W_per_m_K": 2.6, "conductivity_by_axis_within_one_100_nm_grain_W_per_m_K": {"a": 3.0, "b": 3.0, "c": 1.9}, "frequency_below_which_heat_is_carried_in_100_nm_grains_cm-1": {"50%": 76, "90%": 244}, "percent_of_heat_by_the_lowest_three_branches_in_100_nm_grains": 76, "lattice_thermal_diffusivity_mm2_per_s": 0.87, "isochoric_heat_capacity_MJ_per_m3_K": 3.77, "heat_carriers": {"median_free_path_nm": 18, "median_speed_km_per_s": 3.6, "median_lifetime_ps": 4.4, "percent_of_heat_capacity_that_carries_half_the_heat": 0.46}, "frequency_below_which_heat_is_carried_cm-1": {"50%": 65, "90%": 205}, "percent_of_heat_by_frequency_cm-1": {"0 to 50": 23, "50 to 100": 52, "100 to 150": 9, "150 to 200": 5, "200 to 250": 3, "250 to 300": 2, "300 to 350": 2, "over 350": 4}, "percent_of_heat_by_branch": {"1": 22, "2": 38, "3": 22, "4": 2, "5": 2, "6": 3, "7 to 30": 12}, "modes_that_carry_the_most_heat": [{"branch": 3, "at": "q = (1/11, 0, 0)", "equivalent_wavevectors": 6, "frequency_cm-1": 53, "speed_km_per_s": 7.5, "lifetime_ps": 10, "percent_of_heat": 8.0}, {"branch": 2, "at": "q = (1/11, 0, 0)", "equivalent_wavevectors": 6, "frequency_cm-1": 28, "speed_km_per_s": 4.1, "lifetime_ps": 30, "percent_of_heat": 6.9}, {"branch": 2, "at": "q = (0, 1/11, 1/3)", "equivalent_wavevectors": 6, "frequency_cm-1": 41, "speed_km_per_s": 3.9, "lifetime_ps": 20, "percent_of_heat": 4.0}, {"branch": 2, "at": "q = (1/11, 0, 1/3)", "equivalent_wavevectors": 6, "frequency_cm-1": 41, "speed_km_per_s": 3.9, "lifetime_ps": 20, "percent_of_heat": 4.0}, {"branch": 3, "at": "q = (0, 0, 1/3)", "equivalent_wavevectors": 2, "frequency_cm-1": 52, "speed_km_per_s": 6.4, "lifetime_ps": 13, "percent_of_heat": 3.3}, {"branch": 2, "at": "q = (1/11, 1/11, 0)", "equivalent_wavevectors": 6, "frequency_cm-1": 50, "speed_km_per_s": 4.0, "lifetime_ps": 15, "percent_of_heat": 2.7}, {"branch": 3, "at": "q = (1/11, 0, 1/3)", "equivalent_wavevectors": 6, "frequency_cm-1": 70, "speed_km_per_s": 6.5, "lifetime_ps": 4.3, "percent_of_heat": 2.5}, {"branch": 1, "at": "q = (0, 1/11, 1/3)", "equivalent_wavevectors": 6, "frequency_cm-1": 39, "speed_km_per_s": 4.0, "lifetime_ps": 11, "percent_of_heat": 2.4}], "heat_capacity_weighted_anharmonic_linewidth_percent_of_frequency": 4.1, "cubic_forces_at_classical_thermal_displacements_percent_of_harmonic": 20, "four_phonon_percent_of_heat_carrying_phonons_scattering": 16, "tunnelling_percent_of_conductivity": 18}, "ground_state": {"method": "r²SCAN+U", "program": "dft", "energy_above_hull_meV_per_atom": 43, "magnetic_order": "ferromagnetic"}, "notes_on_the_results": {"notes": ["The conductivity would be 17% higher without four-phonon scattering, and unchanged in the relaxation-time approximation.", "Our own correction for the longest sound waves, which phono3py's mesh samples poorly, gives 12% of the conductivity.", "The grains' walls are taken to scatter every phonon. The conductivity in grains includes 0.59 W/(m K) of tunnelling, which was calculated again with the walls' scattering added to the modes' widths. The values by axis within one grain include tunnelling.", "Tunnelling isn't calculated again for the mean values without four-phonon scattering and with one isotope of each element, but is held at 0.58 W/(m K).", "By the fitted force constants, the lowest optical mode at Γ is 122 cm⁻¹, moving the atoms mostly along c, with 77% of its kinetic energy on Zn; and the lowest mode of the waves that double the cell, at q = (0, 0, 3/2), is 78 cm⁻¹, moving the atoms mostly perpendicular to c, with 29% of its kinetic energy on O (16% on O1 and 14% on O2), 29% on Ge, 23% on Mn (19% on Mn1) and 19% on Zn. A mode can be low because its atoms are heavy, so these shares needn't show which atom is held most loosely.", "At 600 K its phonons are strongly damped. Heat then also shifts their frequencies, which is left out, and can change the value by a third or more.", "A separate calculation of its harmonic spectrum, by frozen waves, found no imaginary mode at its own wavevectors.", "The remaining notes are on the crystal's structure and ground state.", "The gap depends on the magnetic order: on the k-points of the final runs in r²SCAN+U, an order with opposed spins at +0.6 meV per Mn has a gap about 0.4 eV wider than the given order's."]}, "run_times": {"this_property": ["Drawing of randomly displaced supercells: 2 s on 4 vCPUs (AMD EPYC).", "r²SCAN+U single point, 146 runs (spin-polarised): from 10 s (30 atoms, 18 k-points) to 54 s (50 atoms, 50 k-points) on 16 vCPUs (AMD EPYC), summing to 42 min.", "PBEsol+U single point, 3 runs (10 atoms, spin-polarised): from 8 s (98 k-points) to 20 s (8×8×8 k-mesh) on 4 vCPUs (AMD EPYC), summing to 46 s.", "PBEsol+U relaxation (10 atoms, 98 k-points, spin-polarised, 6 steps): 19 s on 4 vCPUs (Intel Xeon).", "PBEsol+U relaxation (10 atoms, 200 k-points, spin-polarised, 2 steps): 7 s on 16 vCPUs (AMD EPYC).", "PBEsol+U single point with band energies (10 atoms, 432 k-points, bands at 249 k-points, spin-polarised): 22 s on 16 vCPUs (AMD EPYC).", "PBEsol+U single point with band energies, 2 runs (10 atoms, 432 k-points, spin-polarised): 26 s (bands at 52 k-points) and 34 s (bands at 30 k-points) on 4 vCPUs.", "PBEsol+U DFPT permittivity and Born charges with their ground state (10 atoms, 6×6×6 k-mesh, further k-points of its own for the field's response, spin-polarised): 38 s on 16 vCPUs (AMD EPYC).", "phono3py and FourPhonon, phonon Boltzmann transport with three-phonon scattering and randomly sampled four-phonon processes, after a fit of force constants to given forces (10 atoms, 1,089 three-phonon q-points): 3.8 min on 16 vCPUs (Intel Xeon).", "Together these used 13 vCPU-hours."]}}